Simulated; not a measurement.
{"formula": "C8H2Ni2O6", "space_group": "R3m", "property": "band gap and magnetic moments under pressure", "method": {"name": "r²SCAN+rVV10, from cells of slightly less and more volume with the shape and atoms relaxed, at 0 K", "program": "dft", "known_error": "In our tests of r²SCAN on nine mostly stiff crystals without moments, the gap's dE/d ln V was on average 1.0 eV from the measured one and its dE/dP 7 meV per GPa, though a soft crystal's error per GPa can be many times that, and those tests say nothing of a magnet's slopes."}, "notes": ["The remaining notes are on the crystal's structure and ground state.", "Without a U, the gap in r²SCAN+rVV10 of a compound with moments on an open d shell can be several times too narrow.", "r²SCAN+rVV10 can choose the wrong magnetic order, or give one to a crystal that really has none."], "caution": "The crystal's structure or ground state is in some doubt; see the notes after the results.", "values": {"gap_slope_with_pressure_meV_per_GPa": null, "gap_slope_with_log_volume_eV": null, "least_direct_gap_slope_with_log_volume_eV": null, "log_moment_slope_with_log_volume": null, "hydrostatic_bulk_modulus_GPa": null}, "structure": {"cell": {"a": 25.763, "c": 6.704}, "sites": [["Ni", "18c", 0.0078, 0.2971, 0], ["H", "9b", 0.1429, 0.8571, 0.2592], ["H", "9b", 0.1746, 0.8254, 0.9619], ["C", "9b", 0.1497, 0.8503, 0.4138], ["C", "9b", 0.1671, 0.8329, 0.8083], ["C", "18c", 0.0059, 0.4551, 0.3778], ["C", "18c", 0.0245, 0.4649, 0.1729], ["C", "18c", 0.0305, 0.4223, 0.0457], ["O", "18c", 0.0125, 0.3694, 0.1156], ["O", "18c", 0.0521, 0.2821, 0.2051], ["O", "18c", 0.0791, 0.3409, 0.8078]], "relaxed_in": "r²SCAN+rVV10", "starting_structure": "a measured one from the Crystallography Open Database"}, "ground_state": {"method": "r²SCAN+rVV10", "program": "dft", "energy_above_hull_meV_per_atom": 265, "band_gap_eV": 2.03, "magnetic_order": "antiferromagnetic", "kind_of_order_is_decided_in_this_method": false}, "notes_on_the_results": {"notes": ["Under pressure the structure rearranges, with atoms moving by up to 0.13 Å, so the numbers that follow may be far off, and don't count as results. With 2% less and more volume (steps of 0.02 in ln V), and the shape and atoms relaxed, in the same magnetic order, the pressure changes by +0.37 and −0.39 GPa, which is a bulk modulus of 19.0 GPa. Each 1% of volume changes a by 0.29% and c by 0.41%. The r²SCAN+rVV10 gap changes by −19 meV when squeezed and by +7 meV when stretched. Those make no single slope. The squeezed side alone gives a dE/d ln V of 0.95 eV and the stretched side 0.37, and neither counts as a result. The least direct gap changes by −15 meV when squeezed and by +6 meV when stretched. Those make no single slope. The squeezed side alone gives a dE/d ln V of 0.77 eV and the stretched side 0.32, and neither counts as a result. The integral of the spin density's size, which is 0.23 μB per atom, changes by −0.13% when squeezed and by +0.13% when stretched, so d ln m/d ln V is 0.06.", "The remaining notes are on the crystal's structure and ground state.", "The magnetic order is undecided, since the lowest states are too close to rank with confidence.", "The gap depends on the order: in r²SCAN+rVV10 and on the same k-points, another state, with a net moment of 2.0 μB per formula unit, has a gap that is 0.12 eV narrower."]}, "run_times": {"this_property": ["r²SCAN+rVV10 relaxation in a fixed cell, 7 runs (54 atoms, 54 k-points, spin-polarised): from 3.5 min (4 steps) to 7.4 min (7 steps) on 16 vCPUs (AMD EPYC), summing to 36 min.", "r²SCAN+rVV10 single point with band energies, 3 runs (54 atoms, 54 k-points, spin-polarised): from 1.7 min (bands at 13 k-points) to 1.9 min (bands at 12 k-points) on 16 vCPUs (AMD EPYC), summing to 5.3 min.", "Together these used 11 vCPU-hours."]}}